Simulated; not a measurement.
{"formula": "BiInTeO6", "space_group": "P-31c", "property": "large polarons", "method": {"name": "r²SCAN, by Fröhlich's model and Feynman's solution of it, from the band masses, the Born charges and the vibrations at Γ", "program": "dft", "known_error": "In our tests on six simple semiconductors and halides, the electrons' coupling lay within 20% of the value that follows from measurements in five (listed by Devreese, arXiv:cond-mat/0004497) and was half of it in CuCl (whose measured phonon we took from memory), and holes, edges of d or f bands and compounds of Pb, Bi or Po weren't tested."}, "notes": ["Spin–orbit coupling is left out. Where an edge is made of the levels of Bi or In or Te, other than s levels, it can change that carrier's mass severalfold, and the other values change with the mass.", "Masses are in electron masses, at the polar phonons' energy from each band edge, and α is the Fröhlich coupling. The model leaves out short-range forces, which can trap a carrier whatever its α.", "Here k is in the reciprocal vectors of the cell that is given.", "The remaining notes are on the crystal's structure and ground state.", "With spin–orbit coupling a gap in r²SCAN is usually too narrow, so it needn't be nearer the real one than the gap without."], "structure": {"cell": {"a": 5.42, "c": 9.764}, "sites": [["Bi", "2b", 0, 0, 0], ["In", "2c", "1/3", "2/3", 0.25], ["Te", "2d", "2/3", "1/3", 0.25], ["O", "12i", 0.0312, 0.378, 0.6386]], "relaxed_in": "r²SCAN", "starting_structure": "a calculated one from the Alexandria database"}, "values": {"electron_frohlich_coupling": 2.04, "electron_polaron_binding_meV": 111, "electron_polaron_mass_m_e": 0.74, "hole_frohlich_coupling": 2.39, "hole_polaron_binding_meV": 131, "hole_polaron_mass_m_e": 1.1, "mean_longitudinal_polar_phonon_meV": 53}, "ground_state": {"method": "r²SCAN", "program": "dft", "energy_above_hull_meV_per_atom": 22, "magnetic_order": "none"}, "notes_on_the_results": {"notes": ["ε∞ is 4.75 and ε₀ is 25.0, and 1/ε∞ − 1/ε₀, as a mean over directions, is 0.170. The longitudinal polar modes that screen most lie between 17 and 85 meV. One mean stands for them only roughly.", "Electrons, at Γ: the conductivity mass is 0.50, and α uses ⟨√m⟩² = 0.50. Summed over the polar modes, α is 2.04, and with a mean phonon of 53 meV the length √(ħ/2mω) is 11.9 Å. The polaron is bound by 111 meV, and its mass is 0.74.", "Holes, at a point near k = (0.33, 0.33, 0.27): the conductivity mass is 0.69, and α uses ⟨√m⟩² = 0.70. Summed over the polar modes, α is 2.39, and with a mean phonon of 53 meV the length √(ħ/2mω) is 10.1 Å. The polaron is bound by 131 meV, and its mass is 1.1.", "The remaining notes are on the crystal's structure and ground state.", "Without spin–orbit coupling, a wide gap in r²SCAN of an oxide of Bi is typically within about 10% of the measured edge of absorption."]}, "run_times": {"this_property": ["r²SCAN DFPT Γ-point phonons, permittivity and Born charges with their ground state (18 atoms, 75 k-points, further k-points of its own for the field's response): 71 s on 16 vCPUs (Intel Xeon).", "r²SCAN single point with band energies, 2 runs (18 atoms, 48 k-points): 14 s (bands at 56 k-points) and 35 s (bands at 197 k-points) on 16 vCPUs (Intel Xeon).", "r²SCAN single point with band energies (18 atoms, 48 k-points, bands at 1 k-point): 9 s on 4 vCPUs (Intel Xeon).", "Together these used 33 vCPU-minutes."]}}